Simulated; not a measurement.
{"material": "amorphous Ta₀.₆Al₀.₄O₁.₈N₀.₂ on GaN", "family": "amorphous insulators on GaN and silicon carbide", "design": {"channel": "GaN", "host": "Ta", "guest": "Al", "share": 0.4, "nitrogen": 0.1}, "what": "one periodic stack of amorphous Ta₀.₆Al₀.₄O₁.₈N₀.₂ and GaN(0001), with two interfaces", "formula": "Al15Ga120Ta23H18N128O77", "method": "Quenched from the melt with the learned potential PET-MAD, and partly relaxed in r²SCAN with the channel's inner planes held. The barriers use this stack's line-up, HSE06 edges for the channel, and dielectric-dependent PBE0 edges for the vibrating glass. The channel is two mirrored halves, whose backs are capped with hydrogen and face each other across a gap.", "check_against_measurements": {"summary": "Barriers for holes were compared with 18 photoemission values from three groups, mostly of simple oxides on GaN. A change of insulator within one group's values was 0.63 eV off, against 1.03 eV for predicting no change, but among the metal oxides alone it was hardly better than predicting no change. Barriers for electrons failed the same check (1.6 eV off, no better than no change), and oxynitrides, the interface's own dipole and the other properties are unchecked.", "properties": {"barrier for holes": {"bar": "missed, with an error in a change of 0.63 eV, where 0.5 was allowed and predicting no change gives 1.03", "least_change_taken_as_resolved": "0.65 eV"}}, "failed": {"barrier for electrons": "an error in a change of 1.63 eV, against a bar of 0.50 and 1.60 for predicting no change"}}, "known_limit": "Against 12 measured cases on GaN and SiC, ten of this method's conduction edges were within about 0.8 eV, as often high as low. MgO's was about 3 eV too low, and that of an oxide of Al and Ti 1.5 eV too high. So a change in the barrier for electrons between insulators was no better than predicting none.", "caveats": ["By our own rule, a cell is partly crystallised if its cations' strongest Bragg peak is over half a perfect crystal's. Glassy ones have 0.15 to 0.4 of it, and some lie between.", "The hybrid's gaps of these glasses can miss those of real films by about 2 eV either way. Silica's is 9.9 eV against a measured 8.9 (Afanas'ev and Stesmans, 2000), and MgO's barriers on GaN are 2.3 eV for holes and 0.1 for electrons, against a measured 1.2 and 2.8 (Supardan and colleagues, 2019)."], "against_photoemission": "This very pair wasn't compared. In the check's Ta₂O₅ on GaN, the insulator's conduction edge over the channel's valence edge is 0.78 eV above one group's measured value, and the barrier for holes is 0.44 eV above one group's measured value. Nitrogen moves the valence edge, and this design may miss by another amount.", "quench_ps": 14.1, "partly_crystallised": false, "strongest_bragg_peak_of_the_cations": 0.271, "barriers_ev": {"electrons": 1.477, "holes": 0.826}, "r2scan_gap_at_one_k_point_ev": 1.946, "largest_force_left_ev_angstrom": 0.155, "structure_from_learned_potential": {"lattice_angstrom": [[9.567, 5.524, 0.0], [-9.567, 5.524, 0.0], [0.0, 0.0, 46.381]], "sites_fractional": [["Ga", 0.0018, 0.4979, 0.606], ["Ga", 0.1715, 0.8309, 0.6045], ["Ga", 0.0034, 0.0009, 0.6033], ["Ga", 0.1706, 0.332, 0.6063], ["Ga", 0.3378, 0.6653, 0.6092], ["Ga", 0.3344, 0.1618, 0.6042], ["Ga", 0.5029, 0.5023, 0.6035], ["Ga", 0.6738, 0.8377, 0.6019], ["Ga", 0.5065, 0.9994, 0.6055], ["Ga", 0.6675, 0.3328, 0.608], ["Ga", 0.8391, 0.6667, 0.6014], ["Ga", 0.838, 0.1686, 0.6058], ["N", 0.1717, 0.6627, 0.5925], ["N", 0.3386, 0.9981, 0.5907], ["N", 0.1716, 0.1673, 0.5901], ["N", 0.3357, 0.5027, 0.5919], ["N", 0.4999, 0.8288, 0.5917], ["N", 0.5016, 0.3332, 0.5924], ["N", 0.67, 0.6672, 0.5898], ["N", 0.8391, 0.0033, 0.5896], ["N", 0.6688, 0.1696, 0.5917], ["N", 0.8339, 0.4955, 0.5916], ["N", 0.0069, 0.8342, 0.5905], ["N", 0.0051, 0.334, 0.592], ["Ga", 0.1678, 0.6656, 0.5499], ["Ga", 0.3343, 0.9998, 0.549], ["Ga", 0.1677, 0.1675, 0.5488], ["Ga", 0.3329, 0.5008, 0.5496], ["Ga", 0.4984, 0.832, 0.5494], ["Ga", 0.5006, 0.333, 0.5495], ["Ga", 0.6666, 0.6667, 0.5481], ["Ga", 0.8345, 0.0013, 0.5483], ["Ga", 0.6669, 0.1673, 0.5497], ["Ga", 0.833, 0.4978, 0.5492], ["Ga", 0.0018, 0.8343, 0.5485], ["Ga", 0.0008, 0.3331, 0.5497], ["N", 0.0, 0.5, 0.5351], ["N", 0.1667, 0.8333, 0.5351], ["N", 0.0, 0.0, 0.5351], ["N", 0.1667, 0.3333, 0.5351], ["N", 0.3333, 0.6667, 0.5351], ["N", 0.3333, 0.1667, 0.5351], ["N", 0.5, 0.5, 0.5351], ["N", 0.6667, 0.8333, 0.5351], ["N", 0.5, 0.0, 0.5351], ["N", 0.6667, 0.3333, 0.5351], ["N", 0.8333, 0.6667, 0.5351], ["N", 0.8333, 0.1667, 0.5351], ["Ga", 0.0, 0.5, 0.4929], ["Ga", 0.1667, 0.8333, 0.4929], ["Ga", 0.0, 0.0, 0.4929], ["Ga", 0.1667, 0.3333, 0.4929], ["Ga", 0.3333, 0.6667, 0.4929], ["Ga", 0.3333, 0.1667, 0.4929], ["Ga", 0.5, 0.5, 0.4929], ["Ga", 0.6667, 0.8333, 0.4929], ["Ga", 0.5, 0.0, 0.4929], ["Ga", 0.6667, 0.3333, 0.4929], ["Ga", 0.8333, 0.6667, 0.4929], ["Ga", 0.8333, 0.1667, 0.4929], ["N", 0.1667, 0.6667, 0.4791], ["N", 0.3333, 1.0, 0.4791], ["N", 0.1667, 0.1667, 0.4791], ["N", 0.3333, 0.5, 0.4791], ["N", 0.5, 0.8333, 0.4791], ["N", 0.5, 0.3333, 0.4791], ["N", 0.6667, 0.6667, 0.4791], ["N", 0.8333, 1.0, 0.4791], ["N", 0.6667, 0.1667, 0.4791], ["N", 0.8333, 0.5, 0.4791], ["N", 0.0, 0.8333, 0.4791], ["N", 1.0, 0.3333, 0.4791], ["Ga", 0.1667, 0.6667, 0.437], ["Ga", 0.3333, 1.0, 0.437], ["Ga", 0.1667, 0.1667, 0.437], ["Ga", 0.3333, 0.5, 0.437], ["Ga", 0.5, 0.8333, 0.437], ["Ga", 0.5, 0.3333, 0.437], ["Ga", 0.6667, 0.6667, 0.437], ["Ga", 0.8333, 1.0, 0.437], ["Ga", 0.6667, 0.1667, 0.437], ["Ga", 0.8333, 0.5, 0.437], ["Ga", 0.0, 0.8333, 0.437], ["Ga", 1.0, 0.3333, 0.437], ["N", 0.0, 0.5, 0.4232], ["N", 0.1667, 0.8333, 0.4232], ["N", 0.0, 0.0, 0.4232], ["N", 0.1667, 0.3333, 0.4232], ["N", 0.3333, 0.6667, 0.4232], ["N", 0.3333, 0.1667, 0.4232], ["N", 0.5, 0.5, 0.4232], ["N", 0.6667, 0.8333, 0.4232], ["N", 0.5, 0.0, 0.4232], ["N", 0.6667, 0.3333, 0.4232], ["N", 0.8333, 0.6667, 0.4232], ["N", 0.8333, 0.1667, 0.4232], ["Ga", 0.0, 0.5, 0.381], ["Ga", 0.1667, 0.8333, 0.381], ["Ga", 0.0, 0.0, 0.381], ["Ga", 0.1667, 0.3333, 0.381], ["Ga", 0.3333, 0.6667, 0.381], ["Ga", 0.3333, 0.1667, 0.381], ["Ga", 0.5, 0.5, 0.381], ["Ga", 0.6667, 0.8333, 0.381], ["Ga", 0.5, 0.0, 0.381], ["Ga", 0.6667, 0.3333, 0.381], ["Ga", 0.8333, 0.6667, 0.381], ["Ga", 0.8333, 0.1667, 0.381], ["N", 0.1667, 0.6667, 0.3672], ["N", 0.3333, 1.0, 0.3672], ["N", 0.1667, 0.1667, 0.3672], ["N", 0.3333, 0.5, 0.3672], ["N", 0.5, 0.8333, 0.3672], ["N", 0.5, 0.3333, 0.3672], ["N", 0.6667, 0.6667, 0.3672], ["N", 0.8333, 1.0, 0.3672], ["N", 0.6667, 0.1667, 0.3672], ["N", 0.8333, 0.5, 0.3672], ["N", 0.0, 0.8333, 0.3672], ["N", 1.0, 0.3333, 0.3672], ["H", 0.3333, 1.0, 0.3452], ["H", 0.1667, 0.1667, 0.3452], ["H", 0.3333, 0.5, 0.3452], ["H", 0.5, 0.8333, 0.3452], ["H", 0.6667, 0.6667, 0.3452], ["H", 0.6667, 0.1667, 0.3452], ["H", 0.8333, 0.5, 0.3452], ["H", 0.0, 0.8333, 0.3452], ["H", 1.0, 0.3333, 0.3452], ["Ga", 0.9945, 0.4967, 0.0006], ["Ga", 0.1606, 0.8347, 0.0017], ["Ga", 0.9983, 0.0007, 0.0005], ["Ga", 0.1667, 0.3301, 0.9987], ["Ga", 0.3327, 0.6671, 0.0061], ["Ga", 0.3315, 0.1665, 0.9987], ["Ga", 0.4993, 0.4981, 0.0], ["Ga", 0.6667, 0.8314, 0.9977], ["Ga", 0.4983, 0.0047, 0.0001], ["Ga", 0.6655, 0.3342, 0.0005], ["Ga", 0.8325, 0.6664, 0.9987], ["Ga", 0.8323, 0.1671, 0.0002], ["N", 0.164, 0.6655, 0.0134], ["N", 0.3294, 0.9996, 0.0137], ["N", 0.1674, 0.1658, 0.0142], ["N", 0.3327, 0.4999, 0.0137], ["N", 0.5, 0.8364, 0.0125], ["N", 0.4977, 0.3316, 0.0138], ["N", 0.6648, 0.6648, 0.0136], ["N", 0.8284, 0.9989, 0.0134], ["N", 0.6666, 0.1671, 0.0142], ["N", 0.8312, 0.5009, 0.0144], ["N", 0.993, 0.833, 0.0148], ["N", 0.0019, 0.3337, 0.0134], ["Ga", 0.1649, 0.6663, 0.0566], ["Ga", 0.3329, 0.0008, 0.0559], ["Ga", 0.1671, 0.1663, 0.0558], ["Ga", 0.3333, 0.4982, 0.0565], ["Ga", 0.5024, 0.8356, 0.056], ["Ga", 0.4997, 0.3328, 0.0558], ["Ga", 0.6671, 0.6666, 0.0554], ["Ga", 0.8327, 0.9997, 0.0555], ["Ga", 0.6673, 0.1672, 0.056], ["Ga", 0.8325, 0.5005, 0.0561], ["Ga", 0.9979, 0.8332, 0.0563], ["Ga", 0.0006, 0.3331, 0.0557], ["N", 0.0, 0.5, 0.0698], ["N", 0.1667, 0.8333, 0.0698], ["N", 0.0, 0.0, 0.0698], ["N", 0.1667, 0.3333, 0.0698], ["N", 0.3333, 0.6667, 0.0698], ["N", 0.3333, 0.1667, 0.0698], ["N", 0.5, 0.5, 0.0698], ["N", 0.6667, 0.8333, 0.0698], ["N", 0.5, 0.0, 0.0698], ["N", 0.6667, 0.3333, 0.0698], ["N", 0.8333, 0.6667, 0.0698], ["N", 0.8333, 0.1667, 0.0698], ["Ga", 0.0, 0.5, 0.112], ["Ga", 0.1667, 0.8333, 0.112], ["Ga", 0.0, 0.0, 0.112], ["Ga", 0.1667, 0.3333, 0.112], ["Ga", 0.3333, 0.6667, 0.112], ["Ga", 0.3333, 0.1667, 0.112], ["Ga", 0.5, 0.5, 0.112], ["Ga", 0.6667, 0.8333, 0.112], ["Ga", 0.5, 0.0, 0.112], ["Ga", 0.6667, 0.3333, 0.112], ["Ga", 0.8333, 0.6667, 0.112], ["Ga", 0.8333, 0.1667, 0.112], ["N", 0.1667, 0.6667, 0.1258], ["N", 0.3333, 1.0, 0.1258], ["N", 0.1667, 0.1667, 0.1258], ["N", 0.3333, 0.5, 0.1258], ["N", 0.5, 0.8333, 0.1258], ["N", 0.5, 0.3333, 0.1258], ["N", 0.6667, 0.6667, 0.1258], ["N", 0.8333, 1.0, 0.1258], ["N", 0.6667, 0.1667, 0.1258], ["N", 0.8333, 0.5, 0.1258], ["N", 0.0, 0.8333, 0.1258], ["N", 1.0, 0.3333, 0.1258], ["Ga", 0.1667, 0.6667, 0.168], ["Ga", 0.3333, 1.0, 0.168], ["Ga", 0.1667, 0.1667, 0.168], ["Ga", 0.3333, 0.5, 0.168], ["Ga", 0.5, 0.8333, 0.168], ["Ga", 0.5, 0.3333, 0.168], ["Ga", 0.6667, 0.6667, 0.168], ["Ga", 0.8333, 1.0, 0.168], ["Ga", 0.6667, 0.1667, 0.168], ["Ga", 0.8333, 0.5, 0.168], ["Ga", 0.0, 0.8333, 0.168], ["Ga", 1.0, 0.3333, 0.168], ["N", 0.0, 0.5, 0.1818], ["N", 0.1667, 0.8333, 0.1818], ["N", 0.0, 0.0, 0.1818], ["N", 0.1667, 0.3333, 0.1818], ["N", 0.3333, 0.6667, 0.1818], ["N", 0.3333, 0.1667, 0.1818], ["N", 0.5, 0.5, 0.1818], ["N", 0.6667, 0.8333, 0.1818], ["N", 0.5, 0.0, 0.1818], ["N", 0.6667, 0.3333, 0.1818], ["N", 0.8333, 0.6667, 0.1818], ["N", 0.8333, 0.1667, 0.1818], ["Ga", 0.0, 0.5, 0.224], ["Ga", 0.1667, 0.8333, 0.224], ["Ga", 0.0, 0.0, 0.224], ["Ga", 0.1667, 0.3333, 0.224], ["Ga", 0.3333, 0.6667, 0.224], ["Ga", 0.3333, 0.1667, 0.224], ["Ga", 0.5, 0.5, 0.224], ["Ga", 0.6667, 0.8333, 0.224], ["Ga", 0.5, 0.0, 0.224], ["Ga", 0.6667, 0.3333, 0.224], ["Ga", 0.8333, 0.6667, 0.224], ["Ga", 0.8333, 0.1667, 0.224], ["N", 0.1667, 0.6667, 0.2378], ["N", 0.3333, 1.0, 0.2378], ["N", 0.1667, 0.1667, 0.2378], ["N", 0.3333, 0.5, 0.2378], ["N", 0.5, 0.8333, 0.2378], ["N", 0.5, 0.3333, 0.2378], ["N", 0.6667, 0.6667, 0.2378], ["N", 0.8333, 1.0, 0.2378], ["N", 0.6667, 0.1667, 0.2378], ["N", 0.8333, 0.5, 0.2378], ["N", 0.0, 0.8333, 0.2378], ["N", 1.0, 0.3333, 0.2378], ["H", 0.3333, 1.0, 0.2598], ["H", 0.1667, 0.1667, 0.2598], ["H", 0.3333, 0.5, 0.2598], ["H", 0.5, 0.8333, 0.2598], ["H", 0.6667, 0.6667, 0.2598], ["H", 0.6667, 0.1667, 0.2598], ["H", 0.8333, 0.5, 0.2598], ["H", 0.0, 0.8333, 0.2598], ["H", 1.0, 0.3333, 0.2598], ["Ta", 0.0058, 0.8518, 0.7099], ["N", 0.2027, 0.2807, 0.7506], ["O", 0.1513, 0.3257, 0.8598], ["O", 0.7586, 0.6973, 0.7416], ["Ta", 0.6959, 0.6905, 0.6619], ["O", 0.2754, 0.6057, 0.8785], ["O", 0.4919, 0.7628, 0.73], ["O", 0.6664, 0.3161, 0.9608], ["O", 0.2675, 0.0018, 0.7997], ["O", 0.1868, 0.3234, 0.9602], ["O", 0.1225, 0.2107, 0.9096], ["Al", 0.3546, 0.463, 0.6654], ["N", 0.0273, 0.9647, 0.7881], ["N", 0.1867, 0.675, 0.9283], ["Ta", 0.318, 0.7857, 0.9013], ["O", 0.6564, 0.2082, 0.9136], ["Al", 0.66, 0.8449, 0.9034], ["O", 0.9012, 0.3816, 0.7061], ["Ta", 0.5595, 0.3342, 0.6832], ["O", 0.8696, 0.4945, 0.911], ["O", 0.2035, 0.8253, 0.6435], ["O", 0.2748, 0.7707, 0.7754], ["O", 0.7994, 0.422, 0.8303], ["Al", 0.686, 0.2598, 0.8123], ["O", 0.3462, 0.64, 0.652], ["Al", 0.3384, 0.342, 0.9408], ["O", 0.821, 0.1531, 0.6439], ["O", 0.0295, 0.0234, 0.6423], ["N", 0.252, 0.252, 0.8116], ["O", 0.3638, 0.9864, 0.9095], ["Ta", 0.0004, 0.5381, 0.6848], ["O", 0.8628, 0.5159, 0.751], ["Al", 0.7676, 0.5498, 0.7251], ["O", 0.8311, 0.8334, 0.6902], ["O", 0.9731, 0.3171, 0.9158], ["Ta", 0.8368, 0.8297, 0.7755], ["O", 0.9963, 0.0301, 0.9618], ["O", 0.9245, 0.9576, 0.7364], ["O", 0.6518, 0.3637, 0.7182], ["Ta", 0.4756, 0.8312, 0.7686], ["O", 0.6469, 0.3415, 0.6481], ["O", 0.3492, 0.5913, 0.77], ["O", 0.691, 0.8821, 0.7603], ["Ta", 0.8184, 0.3349, 0.9358], ["O", 0.6331, 0.6607, 0.9083], ["O", 0.0995, 0.845, 0.7452], ["Ta", 0.375, 0.227, 0.781], ["O", 0.3537, 0.1922, 0.9584], ["O", 0.8282, 0.6773, 0.6406], ["O", 0.3226, 0.1221, 0.6446], ["Ta", 0.3505, 0.9696, 0.6642], ["O", 0.6556, 0.7958, 0.9595], ["Al", 0.6567, 0.6484, 0.9472], ["O", 0.9543, 0.4923, 0.9616], ["O", 0.7608, 0.2623, 0.7796], ["Ta", 0.4761, 0.1429, 0.9325], ["O", 0.1624, 0.9663, 0.6886], ["Ta", 0.0815, 0.0763, 0.8222], ["Ta", 0.1716, 0.1574, 0.6647], ["Al", 0.2835, 0.4083, 0.8331], ["O", 0.0907, 0.9645, 0.8513], ["O", 0.0773, 0.1521, 0.6979], ["O", 0.6827, 0.1199, 0.8319], ["O", 0.4991, 0.4928, 0.9595], ["Ta", 0.0164, 0.6787, 0.936], ["O", 0.2394, 0.5401, 0.8228], ["Ta", 0.7117, 0.9671, 0.8306], ["O", 0.9926, 0.5037, 0.6456], ["O", 0.5113, 0.9974, 0.7532], ["O", 0.4396, 0.4699, 0.8535], ["O", 0.6727, 0.4585, 0.8762], ["Al", 0.6877, 0.0059, 0.6586], ["O", 0.7106, 0.0033, 0.6974], ["Al", 0.9081, 0.5933, 0.8182], ["O", 0.5185, 0.5386, 0.6442], ["Ta", 0.7026, 0.8592, 0.718], ["O", 0.4547, 0.3106, 0.913], ["O", 0.6943, 0.8539, 0.642], ["O", 0.3816, 0.3238, 0.6829], ["O", 0.9079, 0.7066, 0.7919], ["O", 0.209, 0.7828, 0.865], ["Al", 0.0636, 0.8141, 0.8691], ["O", 0.9097, 0.1991, 0.7418], ["Al", 0.8516, 0.4875, 0.8703], ["O", 0.0618, 0.4559, 0.77], ["O", 0.9168, 0.0829, 0.8293], ["Al", 0.4243, 0.038, 0.726], ["N", 0.9378, 0.6622, 0.6997], ["O", 0.5713, 0.7376, 0.6868], ["O", 0.1777, 0.6029, 0.6998], ["Ta", 0.3477, 0.4526, 0.7439], ["N", 0.2054, 0.3263, 0.6457], ["Ta", 0.1523, 0.4063, 0.8938], ["O", 0.6693, 0.8817, 0.8655], ["O", 0.8496, 0.1926, 0.9599], ["Al", 0.0331, 0.1557, 0.7338], ["Al", 0.1985, 0.5867, 0.7887], ["O", 0.524, 0.2494, 0.8025], ["O", 0.021, 0.7916, 0.9057], ["Ta", 0.8916, 0.3579, 0.7514], ["Ta", 0.3746, 0.7134, 0.692], ["O", 0.4776, 0.4124, 0.7626], ["O", 0.5405, 0.867, 0.8065], ["N", 0.5117, 0.9806, 0.6466], ["N", 0.3624, 0.8774, 0.7004], ["O", 0.8213, 0.9894, 0.9143], ["O", 0.4703, 0.1375, 0.6934], ["O", 0.3349, 0.4518, 0.9106], ["O", 0.105, 0.8116, 0.9645], ["O", 0.3562, 0.1193, 0.7481], ["O", 0.4868, 0.0339, 0.9616], ["O", 0.6579, 0.5493, 0.6911], ["Ta", 0.9684, 0.1337, 0.9341], ["Ta", 0.1299, 0.8392, 0.7848], ["O", 0.0156, 0.4779, 0.868], ["O", 0.8132, 0.6507, 0.9583], ["O", 0.3467, 0.5141, 0.7036], ["O", 0.093, 0.6564, 0.8124], ["Ta", 0.5245, 0.4747, 0.8881], ["Al", 0.1638, 0.6105, 0.8491], ["O", 0.7508, 0.8269, 0.8098], ["O", 0.924, 0.6612, 0.8537], ["O", 0.4955, 0.8222, 0.9114]]}, "structure_after_r2scan": {"lattice_angstrom": [[9.567, 5.524, 0.0], [-9.567, 5.524, 0.0], [0.0, 0.0, 46.381]], "sites_fractional": [["Ga", 0.0016, 0.4983, 0.6063], ["Ga", 0.1721, 0.8309, 0.6045], ["Ga", 0.0039, 0.0011, 0.6032], ["Ga", 0.1709, 0.3319, 0.6064], ["Ga", 0.3374, 0.6645, 0.609], ["Ga", 0.3347, 0.162, 0.6042], ["Ga", 0.5032, 0.5024, 0.6038], ["Ga", 0.6736, 0.8375, 0.602], ["Ga", 0.5066, 0.9994, 0.6053], ["Ga", 0.6676, 0.3329, 0.608], ["Ga", 0.8393, 0.667, 0.6015], ["Ga", 0.8383, 0.1687, 0.6057], ["N", 0.1715, 0.6626, 0.5924], ["N", 0.3389, 0.9984, 0.5906], ["N", 0.1721, 0.1675, 0.5901], ["N", 0.3363, 0.5024, 0.5919], ["N", 0.5, 0.8287, 0.5917], ["N", 0.5018, 0.3334, 0.5924], ["N", 0.6701, 0.6674, 0.5899], ["N", 0.8394, 0.003, 0.5896], ["N", 0.6693, 0.17, 0.5917], ["N", 0.8341, 0.4959, 0.5917], ["N", 0.0075, 0.8345, 0.5906], ["N", 0.0054, 0.3348, 0.5921], ["Ga", 0.1678, 0.6655, 0.5499], ["Ga", 0.3343, 0.9999, 0.5489], ["Ga", 0.1677, 0.1676, 0.5488], ["Ga", 0.333, 0.5008, 0.5497], ["Ga", 0.4984, 0.832, 0.5494], ["Ga", 0.5006, 0.3331, 0.5496], ["Ga", 0.6666, 0.6667, 0.5482], ["Ga", 0.8345, 0.0013, 0.5484], ["Ga", 0.667, 0.1675, 0.5497], ["Ga", 0.8331, 0.4979, 0.5493], ["Ga", 0.0018, 0.8343, 0.5486], ["Ga", 0.0009, 0.3334, 0.5498], ["N", 0.0, 0.5, 0.5351], ["N", 0.1667, 0.8333, 0.5351], ["N", 0.0, 0.0, 0.5351], ["N", 0.1667, 0.3333, 0.5351], ["N", 0.3333, 0.6667, 0.5351], ["N", 0.3333, 0.1667, 0.5351], ["N", 0.5, 0.5, 0.5351], ["N", 0.6667, 0.8333, 0.5351], ["N", 0.5, 0.0, 0.5351], ["N", 0.6667, 0.3333, 0.5351], ["N", 0.8333, 0.6667, 0.5351], ["N", 0.8333, 0.1667, 0.5351], ["Ga", 0.0, 0.5, 0.4929], ["Ga", 0.1667, 0.8333, 0.4929], ["Ga", 0.0, 0.0, 0.4929], ["Ga", 0.1667, 0.3333, 0.4929], ["Ga", 0.3333, 0.6667, 0.4929], ["Ga", 0.3333, 0.1667, 0.4929], ["Ga", 0.5, 0.5, 0.4929], ["Ga", 0.6667, 0.8333, 0.4929], ["Ga", 0.5, 0.0, 0.4929], ["Ga", 0.6667, 0.3333, 0.4929], ["Ga", 0.8333, 0.6667, 0.4929], ["Ga", 0.8333, 0.1667, 0.4929], ["N", 0.1667, 0.6667, 0.4791], ["N", 0.3333, 1.0, 0.4791], ["N", 0.1667, 0.1667, 0.4791], ["N", 0.3333, 0.5, 0.4791], ["N", 0.5, 0.8333, 0.4791], ["N", 0.5, 0.3333, 0.4791], ["N", 0.6667, 0.6667, 0.4791], ["N", 0.8333, 1.0, 0.4791], ["N", 0.6667, 0.1667, 0.4791], ["N", 0.8333, 0.5, 0.4791], ["N", 0.0, 0.8333, 0.4791], ["N", 1.0, 0.3333, 0.4791], ["Ga", 0.1667, 0.6667, 0.437], ["Ga", 0.3333, 1.0, 0.437], ["Ga", 0.1667, 0.1667, 0.437], ["Ga", 0.3333, 0.5, 0.437], ["Ga", 0.5, 0.8333, 0.437], ["Ga", 0.5, 0.3333, 0.437], ["Ga", 0.6667, 0.6667, 0.437], ["Ga", 0.8333, 1.0, 0.437], ["Ga", 0.6667, 0.1667, 0.437], ["Ga", 0.8333, 0.5, 0.437], ["Ga", 0.0, 0.8333, 0.437], ["Ga", 1.0, 0.3333, 0.437], ["N", 0.0, 0.5, 0.4232], ["N", 0.1667, 0.8333, 0.4232], ["N", 0.0, 0.0, 0.4232], ["N", 0.1667, 0.3333, 0.4232], ["N", 0.3333, 0.6667, 0.4232], ["N", 0.3333, 0.1667, 0.4232], ["N", 0.5, 0.5, 0.4232], ["N", 0.6667, 0.8333, 0.4232], ["N", 0.5, 0.0, 0.4232], ["N", 0.6667, 0.3333, 0.4232], ["N", 0.8333, 0.6667, 0.4232], ["N", 0.8333, 0.1667, 0.4232], ["Ga", 0.0, 0.5, 0.381], ["Ga", 0.1667, 0.8333, 0.381], ["Ga", 0.0, 0.0, 0.381], ["Ga", 0.1667, 0.3333, 0.381], ["Ga", 0.3333, 0.6667, 0.381], ["Ga", 0.3333, 0.1667, 0.381], ["Ga", 0.5, 0.5, 0.381], ["Ga", 0.6667, 0.8333, 0.381], ["Ga", 0.5, 0.0, 0.381], ["Ga", 0.6667, 0.3333, 0.381], ["Ga", 0.8333, 0.6667, 0.381], ["Ga", 0.8333, 0.1667, 0.381], ["N", 0.1667, 0.6667, 0.3672], ["N", 0.3333, 1.0, 0.3672], ["N", 0.1667, 0.1667, 0.3672], ["N", 0.3333, 0.5, 0.3672], ["N", 0.5, 0.8333, 0.3672], ["N", 0.5, 0.3333, 0.3672], ["N", 0.6667, 0.6667, 0.3672], ["N", 0.8333, 1.0, 0.3672], ["N", 0.6667, 0.1667, 0.3672], ["N", 0.8333, 0.5, 0.3672], ["N", 0.0, 0.8333, 0.3672], ["N", 1.0, 0.3333, 0.3672], ["H", 0.3333, 1.0, 0.3452], ["H", 0.1667, 0.1667, 0.3452], ["H", 0.3333, 0.5, 0.3452], ["H", 0.5, 0.8333, 0.3452], ["H", 0.6667, 0.6667, 0.3452], ["H", 0.6667, 0.1667, 0.3452], ["H", 0.8333, 0.5, 0.3452], ["H", 0.0, 0.8333, 0.3452], ["H", 1.0, 0.3333, 0.3452], ["Ga", 0.9931, 0.4973, 0.0004], ["Ga", 0.1591, 0.8351, 0.0015], ["Ga", 0.997, 0.0011, 0.0002], ["Ga", 0.1652, 0.3305, 0.9983], ["Ga", 0.3315, 0.6674, 0.0057], ["Ga", 0.3302, 0.1667, 0.9984], ["Ga", 0.4979, 0.4979, 1.0], ["Ga", 0.6653, 0.8316, 0.9979], ["Ga", 0.497, 0.005, 0.9997], ["Ga", 0.6642, 0.3344, 0.0004], ["Ga", 0.8308, 0.6666, 0.9988], ["Ga", 0.8308, 0.1674, 0.0001], ["N", 0.1629, 0.6659, 0.0134], ["N", 0.3283, 0.0001, 0.0136], ["N", 0.1662, 0.1663, 0.0139], ["N", 0.3315, 0.5001, 0.0135], ["N", 0.4987, 0.8369, 0.0126], ["N", 0.4966, 0.3316, 0.0138], ["N", 0.6633, 0.6647, 0.0137], ["N", 0.8275, 0.9996, 0.0134], ["N", 0.6653, 0.1673, 0.0141], ["N", 0.8299, 0.5012, 0.0144], ["N", 0.9915, 0.8335, 0.0148], ["N", 0.0007, 0.3343, 0.0132], ["Ga", 0.1647, 0.6664, 0.0565], ["Ga", 0.3328, 0.001, 0.0557], ["Ga", 0.167, 0.1663, 0.0556], ["Ga", 0.3331, 0.4982, 0.0562], ["Ga", 0.5021, 0.8356, 0.0559], ["Ga", 0.4995, 0.3327, 0.0557], ["Ga", 0.6669, 0.6665, 0.0554], ["Ga", 0.8326, 0.9999, 0.0555], ["Ga", 0.6671, 0.1672, 0.0559], ["Ga", 0.8322, 0.5006, 0.056], ["Ga", 0.9975, 0.8333, 0.0562], ["Ga", 0.0005, 0.3332, 0.0555], ["N", 0.0, 0.5, 0.0698], ["N", 0.1667, 0.8333, 0.0698], ["N", 0.0, 0.0, 0.0698], ["N", 0.1667, 0.3333, 0.0698], ["N", 0.3333, 0.6667, 0.0698], ["N", 0.3333, 0.1667, 0.0698], ["N", 0.5, 0.5, 0.0698], ["N", 0.6667, 0.8333, 0.0698], ["N", 0.5, 0.0, 0.0698], ["N", 0.6667, 0.3333, 0.0698], ["N", 0.8333, 0.6667, 0.0698], ["N", 0.8333, 0.1667, 0.0698], ["Ga", 0.0, 0.5, 0.112], ["Ga", 0.1667, 0.8333, 0.112], ["Ga", 0.0, 0.0, 0.112], ["Ga", 0.1667, 0.3333, 0.112], ["Ga", 0.3333, 0.6667, 0.112], ["Ga", 0.3333, 0.1667, 0.112], ["Ga", 0.5, 0.5, 0.112], ["Ga", 0.6667, 0.8333, 0.112], ["Ga", 0.5, 0.0, 0.112], ["Ga", 0.6667, 0.3333, 0.112], ["Ga", 0.8333, 0.6667, 0.112], ["Ga", 0.8333, 0.1667, 0.112], ["N", 0.1667, 0.6667, 0.1258], ["N", 0.3333, 1.0, 0.1258], ["N", 0.1667, 0.1667, 0.1258], ["N", 0.3333, 0.5, 0.1258], ["N", 0.5, 0.8333, 0.1258], ["N", 0.5, 0.3333, 0.1258], ["N", 0.6667, 0.6667, 0.1258], ["N", 0.8333, 1.0, 0.1258], ["N", 0.6667, 0.1667, 0.1258], ["N", 0.8333, 0.5, 0.1258], ["N", 0.0, 0.8333, 0.1258], ["N", 1.0, 0.3333, 0.1258], ["Ga", 0.1667, 0.6667, 0.168], ["Ga", 0.3333, 1.0, 0.168], ["Ga", 0.1667, 0.1667, 0.168], ["Ga", 0.3333, 0.5, 0.168], ["Ga", 0.5, 0.8333, 0.168], ["Ga", 0.5, 0.3333, 0.168], ["Ga", 0.6667, 0.6667, 0.168], ["Ga", 0.8333, 1.0, 0.168], ["Ga", 0.6667, 0.1667, 0.168], ["Ga", 0.8333, 0.5, 0.168], ["Ga", 0.0, 0.8333, 0.168], ["Ga", 1.0, 0.3333, 0.168], ["N", 0.0, 0.5, 0.1818], ["N", 0.1667, 0.8333, 0.1818], ["N", 0.0, 0.0, 0.1818], ["N", 0.1667, 0.3333, 0.1818], ["N", 0.3333, 0.6667, 0.1818], ["N", 0.3333, 0.1667, 0.1818], ["N", 0.5, 0.5, 0.1818], ["N", 0.6667, 0.8333, 0.1818], ["N", 0.5, 0.0, 0.1818], ["N", 0.6667, 0.3333, 0.1818], ["N", 0.8333, 0.6667, 0.1818], ["N", 0.8333, 0.1667, 0.1818], ["Ga", 0.0, 0.5, 0.224], ["Ga", 0.1667, 0.8333, 0.224], ["Ga", 0.0, 0.0, 0.224], ["Ga", 0.1667, 0.3333, 0.224], ["Ga", 0.3333, 0.6667, 0.224], ["Ga", 0.3333, 0.1667, 0.224], ["Ga", 0.5, 0.5, 0.224], ["Ga", 0.6667, 0.8333, 0.224], ["Ga", 0.5, 0.0, 0.224], ["Ga", 0.6667, 0.3333, 0.224], ["Ga", 0.8333, 0.6667, 0.224], ["Ga", 0.8333, 0.1667, 0.224], ["N", 0.1667, 0.6667, 0.2378], ["N", 0.3333, 1.0, 0.2378], ["N", 0.1667, 0.1667, 0.2378], ["N", 0.3333, 0.5, 0.2378], ["N", 0.5, 0.8333, 0.2378], ["N", 0.5, 0.3333, 0.2378], ["N", 0.6667, 0.6667, 0.2378], ["N", 0.8333, 1.0, 0.2378], ["N", 0.6667, 0.1667, 0.2378], ["N", 0.8333, 0.5, 0.2378], ["N", 0.0, 0.8333, 0.2378], ["N", 1.0, 0.3333, 0.2378], ["H", 0.3333, 1.0, 0.2598], ["H", 0.1667, 0.1667, 0.2598], ["H", 0.3333, 0.5, 0.2598], ["H", 0.5, 0.8333, 0.2598], ["H", 0.6667, 0.6667, 0.2598], ["H", 0.6667, 0.1667, 0.2598], ["H", 0.8333, 0.5, 0.2598], ["H", 0.0, 0.8333, 0.2598], ["H", 1.0, 0.3333, 0.2598], ["Ta", 0.0067, 0.8563, 0.7104], ["N", 0.197, 0.2852, 0.7498], ["O", 0.1481, 0.3253, 0.859], ["O", 0.7539, 0.697, 0.7424], ["Ta", 0.6964, 0.6923, 0.6623], ["O", 0.2719, 0.6051, 0.8789], ["O", 0.4912, 0.7632, 0.7301], ["O", 0.6652, 0.3191, 0.9608], ["O", 0.263, 0.0069, 0.8002], ["O", 0.1859, 0.324, 0.9597], ["O", 0.1131, 0.208, 0.9086], ["Al", 0.3546, 0.4645, 0.6658], ["N", 0.0238, 0.9682, 0.7882], ["N", 0.1822, 0.677, 0.9283], ["Ta", 0.3139, 0.7847, 0.9011], ["O", 0.6552, 0.211, 0.9133], ["Al", 0.6544, 0.844, 0.9038], ["O", 0.8999, 0.3855, 0.7064], ["Ta", 0.559, 0.3357, 0.6833], ["O", 0.8674, 0.4975, 0.9112], ["O", 0.2076, 0.8298, 0.6433], ["O", 0.272, 0.7738, 0.776], ["O", 0.7973, 0.4235, 0.8308], ["Al", 0.6866, 0.2597, 0.8135], ["O", 0.3456, 0.6377, 0.6524], ["Al", 0.3393, 0.3437, 0.9408], ["O", 0.8244, 0.1542, 0.6438], ["O", 0.0316, 0.0245, 0.6422], ["N", 0.2509, 0.2531, 0.8114], ["O", 0.3625, 0.9887, 0.909], ["Ta", 0.0003, 0.5409, 0.6851], ["O", 0.8564, 0.5133, 0.752], ["Al", 0.7662, 0.5512, 0.7255], ["O", 0.8293, 0.8332, 0.6907], ["O", 0.9691, 0.3173, 0.9158], ["Ta", 0.8323, 0.8312, 0.7759], ["O", 0.9917, 0.0304, 0.9618], ["O", 0.9227, 0.9579, 0.7368], ["O", 0.6502, 0.3649, 0.7185], ["Ta", 0.4723, 0.8304, 0.7689], ["O", 0.6462, 0.3418, 0.6481], ["O", 0.3468, 0.5955, 0.7702], ["O", 0.6894, 0.8848, 0.7606], ["Ta", 0.8162, 0.3375, 0.9357], ["O", 0.6299, 0.662, 0.9085], ["O", 0.1011, 0.849, 0.7457], ["Ta", 0.3756, 0.2241, 0.7823], ["O", 0.3519, 0.1925, 0.9583], ["O", 0.8277, 0.68, 0.6405], ["O", 0.3246, 0.1249, 0.6447], ["Ta", 0.3546, 0.973, 0.6642], ["O", 0.6516, 0.7955, 0.9598], ["Al", 0.6539, 0.6493, 0.9473], ["O", 0.953, 0.4951, 0.9615], ["O", 0.7622, 0.2608, 0.7809], ["Ta", 0.4743, 0.1429, 0.9321], ["O", 0.1639, 0.9661, 0.6889], ["Ta", 0.0789, 0.0786, 0.8224], ["Ta", 0.1717, 0.1571, 0.665], ["Al", 0.2819, 0.4094, 0.8328], ["O", 0.0894, 0.9656, 0.8512], ["O", 0.0735, 0.1467, 0.6981], ["O", 0.6807, 0.1206, 0.8336], ["O", 0.4974, 0.4936, 0.9596], ["Ta", 0.0132, 0.6815, 0.9361], ["O", 0.2376, 0.5417, 0.823], ["Ta", 0.7086, 0.9674, 0.8313], ["O", 0.9932, 0.5086, 0.6458], ["O", 0.507, 0.9954, 0.7529], ["O", 0.438, 0.4729, 0.8535], ["O", 0.671, 0.4614, 0.8763], ["Al", 0.6898, 0.0083, 0.6586], ["O", 0.71, 0.0048, 0.6973], ["Al", 0.9065, 0.5941, 0.8184], ["O", 0.5189, 0.5386, 0.6444], ["Ta", 0.7006, 0.8611, 0.7183], ["O", 0.4547, 0.3119, 0.9131], ["O", 0.6935, 0.8546, 0.642], ["O", 0.3807, 0.3247, 0.6834], ["O", 0.9098, 0.7109, 0.7925], ["O", 0.2055, 0.7829, 0.8651], ["Al", 0.0614, 0.8159, 0.8692], ["O", 0.9037, 0.1987, 0.741], ["Al", 0.8496, 0.4894, 0.8705], ["O", 0.0604, 0.4585, 0.77], ["O", 0.9136, 0.0851, 0.8292], ["Al", 0.4203, 0.0376, 0.7262], ["N", 0.9382, 0.6658, 0.7007], ["O", 0.5707, 0.7377, 0.687], ["O", 0.177, 0.6062, 0.7007], ["Ta", 0.3461, 0.4537, 0.7444], ["N", 0.2064, 0.3258, 0.6458], ["Ta", 0.1477, 0.4037, 0.8933], ["O", 0.664, 0.8782, 0.8659], ["O", 0.8472, 0.1952, 0.96], ["Al", 0.0283, 0.1562, 0.7337], ["Al", 0.1961, 0.5898, 0.7891], ["O", 0.525, 0.2482, 0.8037], ["O", 0.0174, 0.7935, 0.9058], ["Ta", 0.8892, 0.3582, 0.7521], ["Ta", 0.3734, 0.7128, 0.6923], ["O", 0.4718, 0.4102, 0.7637], ["O", 0.5396, 0.8713, 0.8067], ["N", 0.5152, 0.9846, 0.6464], ["N", 0.3637, 0.879, 0.7003], ["O", 0.8135, 0.9904, 0.9145], ["O", 0.4679, 0.1387, 0.6938], ["O", 0.3307, 0.4485, 0.9102], ["O", 0.1033, 0.8152, 0.9644], ["O", 0.355, 0.121, 0.7484], ["O", 0.4863, 0.0344, 0.9612], ["O", 0.6584, 0.5502, 0.6912], ["Ta", 0.9625, 0.1334, 0.934], ["Ta", 0.1264, 0.8418, 0.7853], ["O", 0.0128, 0.478, 0.8683], ["O", 0.8103, 0.6518, 0.9584], ["O", 0.3467, 0.515, 0.7038], ["O", 0.0901, 0.6548, 0.8129], ["Ta", 0.5222, 0.4762, 0.888], ["Al", 0.161, 0.6105, 0.8493], ["O", 0.7463, 0.8256, 0.8102], ["O", 0.9227, 0.6625, 0.8539], ["O", 0.49, 0.8203, 0.9119]]}, "definitions": "The barrier for holes is the channel's valence edge less the insulator's, and that for electrons is the insulator's conduction edge less the channel's. By our own rule, the glass's valence edge passes over one filled level for every 20 anions, which in oxides usually puts it 0.2 to 0.7 eV under the highest, and with nitrogen can put it further. Its conduction edge passes over up to as many empty levels that are spread over fewer than ten atoms.", "run_times": ["r²SCAN and HSE06 on the channel's crystal (4 atoms): 11 s on 16 vCPUs (Intel Xeon).", "melt, quench and vibrations of the glass with PET-MAD, 6 runs (105 atoms): 2,579 to 3,092 s each on 4 vCPUs (AMD EPYC).", "r²SCAN relaxation of the glass in the DFT code, 6 runs (105 atoms): 155 to 717 s each on 16 vCPUs (AMD EPYC, Intel Xeon).", "levels of the glass in the DFT code, once with HSE06 and twice with dielectric-dependent PBE0, 6 runs (105 atoms): 257 to 639 s each on 16 vCPUs (AMD EPYC, Intel Xeon).", "melt and quench of the insulator on the channel with PET-MAD, 10 runs (291 atoms): 627 to 2,263 s each on 16 vCPUs (AMD EPYC, Intel Xeon).", "r²SCAN relaxation of the stack in the DFT code, 10 runs (381 atoms): 380 to 1,365 s each on 16 vCPUs (AMD EPYC, Intel Xeon)."]}